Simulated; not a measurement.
{"step": "MoCl5* → MoCl4* + Cl*", "covered_by": "Si*, 12 in the cell, or 10.7 a nm²", "face": "Mo(110)", "about": "Part of a network of reactions for the thermal atomic layer deposition of Mo on itself. The slab was cut from the crystal at rev-vdW-DF2's lattice (a = 3.149 Å), and is 6.7 Å thick, with its lowest 50% of atoms held. In rev-vdW-DF2's tests of this slab with Cl, CO and an adatom, a finer k-mesh than the energies' moved an energy of adsorption by up to 0.03 eV (1.5%), a wider cell (where the site was the same) by 0.02 eV (0.8%), and more held layers by 0.02 eV (0.9%), where the percentages are of those energies' mean size. ", "method": "Plane-wave PAW DFT in our DFT code. rev-vdW-DF2 made the structures and vibrations, from starts that learned potentials proposed, and r²SCAN+rVV10, optB88-vdW and RPBE are single points on those structures. optB88-vdW is close kin to rev-vdW-DF2, so their agreement shows little. RPBE has no dispersion, so it binds large fragments too weakly, to the slab and to each other. A star marks what is adsorbed. Energies are electronic, with no zero-point energy unless they say so. PET-MAD ran with D3 dispersion. The slab is Mo64, with its lowest 32 atoms held, in a cell of 1.12 nm² by 27.5 Å, with a dipole correction. Its k-mesh is 2×2 shifted for structures and 3×3 for energies, which are extrapolated from a Gaussian smearing of 0.2 eV. Each energy had a search for lower electronic states. rev-vdW-DF2's also tested for a magnet, and the other methods have spin only where it found one. In a bond or a structure the slab's atoms are marked (s) and the layer's (l), and z is from the slab's highest atom under the layer alone. Atoms count as bonded within 1.22 times the sum of their covalent radii plus 0.1 Å, and hollows of different stacking aren't told apart. Wavenumbers are with the slab held still, so by the reduced mass the stretch of a bond to one of its atoms is too low, by up to about half where that atom is much the lighter. The layer is held still too, so the stretch of a heavy atom's bond to one of its light atoms can be several times too low. The layer serves as the surface. Its atoms stay near their places in the lowest arrangement found in which all touch the slab, and none of the slab's moves by over about 1.8 Å. Each energy is taken against that layer alone. Whatever the equation names is added to the whole layer. Whether such a layer would form, or last at a process's temperature, isn't tested here. Each reactant and product is at its lowest found, in a cell of its own with the whole layer.", "the_layer_alone_in_rev-vdW-DF2": {"copies_by_their_bonds": {"Si to 4 Mo": 8, "Si to 3 Mo": 4}, "contacts_of_bonding_length_between_copies": {"Si–Si": 12}}, "search": "The learned potential PET-MAD began 18 scans and 40 guesses with the bonds half made, and refined the lowest. DFT tried 2 of its lowest paths, and a lower one may exist. Moves between sites are taken to be faster than the step.", "known_errors": ["Against 15 barriers of small molecules on Ru, Rh, Ir and NiAl, derived from measurements (three are those of functionals that match molecular beams, one of them RPBE), the mean absolute error was 0.41 eV (46% of the mean size) in rev-vdW-DF2, 0.50 (55%) in r²SCAN+rVV10, 0.35 (39%) in optB88-vdW and 0.16 (18%) in RPBE. On average rev-vdW-DF2 put the 7 from the gas 0.56 eV (77%) too low, the 5 splittings on the surface 0.29 eV (31%) too low and the 3 recombinations 0.28 eV (22%) too high. In rev-vdW-DF2, 29 differences between them of over 0.2 eV (0.87 on average) were 58% off, and 86% had the right sign. So rev-vdW-DF2 missed our pass mark (0.2 eV and 25%, with differences under 50% off and 85% right in sign). RPBE met it. Trends between faces are barely tested. No measured case had a halogen, a precursor or a large ligand, or was on Mo or a silicide.", "In all 26 whole reactions that were checked against tabulated enthalpies (of metal halides, carbonyls and RuO₄), all four methods put the way from the gaseous precursor to the film too far uphill, by a mean 1.6 to 1.9 eV a molecule (47% to 57% of the mean size). Their spread doesn't show this error, and how it's shared among the steps is unknown.", "That check is of clean faces. Among spectators only two values were checked, water's binding among O on Ru and CO's barrier to burning among O on Rh (with 0.44 of a layer, against the measured 0.5), and the mean absolute error was 0.18 eV (20% of the mean size) in rev-vdW-DF2, 0.33 (37%) in r²SCAN+rVV10, 0.18 (21%) in optB88-vdW and 0.27 (30%) in RPBE. These are too few for a pass.", "A lower arrangement may exist. A fragment that is no step's reactant has seldom had such a start.", "Of 161 random states and tops on covered faces, a search twice as long from another seed found one lower by over 0.1 eV for 29 (18%), by 1.12 eV at most, and only a higher one for 25. It found one for 1 of the 2 that had none.", "In 14 random cases with no spin in the narrower cells, VASP's r²SCAN+rVV10 gave the saddles' heights over their two ends within 0.008 eV of this program's on average (1.0% of their mean size), and 0.04 eV at worst."], "outcome": "On the lowest proposed path DFT found no saddle, and its start relaxed straight to the products. The top is no stationary point: DFT relaxed it with its reacting coordinates held where PET-MAD's path was highest, and with springs on any other bond within the adsorbate that was about to part. Its distances from the slab were held too, as a first relaxation slid away from that point or was otherwise unsound.", "top_above_the_reactants_eV": {"covered": {"r²SCAN+rVV10": 0.37, "optB88-vdW": 0.26, "RPBE": 0.35}}, "top_above_the_free_molecule_eV": {"covered": {"rev-vdW-DF2": -2.37, "r²SCAN+rVV10": -3.19, "optB88-vdW": -2.31, "RPBE": -0.91, "range": "2.28 eV, 104% of their mean size (0.88 eV without RPBE)", "signs": "agree"}}, "rates": {"about": "By transition-state theory, at kT/h over the highest in free energy of the top and the two sides, with no tunnelling, diffusion or count of equivalent paths. Where two fragments meet, a constant is per site, and is to be multiplied by both coverages. The adsorbate's atoms vibrate harmonically on a rigid slab, with imaginary modes and those under 50 cm⁻¹ raised to that, which understates the entropy of what is loosely bound. They leave out the layer's own vibrations and the entropy of its arrangements. The products apart have no energy here, so no rise to them is counted.", "°C": [200, 300, 400], "forward": {"rev-vdW-DF2_zero_point_change_to_the_top_eV": 0.0, "rev-vdW-DF2_prefactor_over_the_top_at_300_°C_per_s": "2.3e+12", "log10_rate_constant_per_s": {"rev-vdW-DF2": [10.1, 10.5, 10.8], "r²SCAN+rVV10": [8.4, 9.1, 9.6], "optB88-vdW": [9.6, 10.1, 10.4], "RPBE": [8.7, 9.3, 9.8], "range": [1.7, 1.4, 1.2], "range_without_RPBE": [1.7, 1.4, 1.2]}}, "from_the_gas": {"about": "Of an ideal gas that is trapped at every collision, and then either leaves or takes this step, on 15 sites a nm².", "collisions_per_site_and_s_at_10_Pa": [4900.0, 4400.0, 4100.0], "log10_chance_per_collision": {"rev-vdW-DF2": [0.0, 0.0, 0.0], "r²SCAN+rVV10": [0.0, 0.0, 0.0], "optB88-vdW": [0.0, 0.0, 0.0], "RPBE": [0.0, 0.0, 0.0], "range": [0.0, 0.0, 0.0], "range_without_RPBE": [0.0, 0.0, 0.0]}}}, "in_rev-vdW-DF2": {"apart": {"MoCl5*": "Mo to 1 Si; Cl to 1 Si (×4)", "MoCl4*": "Mo to 3 Si; Cl to 1 Si (×2)"}, "along_the_path": {"top": {"eV_against_the_top_on_the_structures_mesh": 0.0, "parting_Mo1–Cl4_Å": 2.72, "bonded": "Mo to 2 Si; Cl to 1 Si (×4)"}, "after": {"eV_against_the_top_on_the_structures_mesh": -0.45, "parting_Mo1–Cl4_Å": 3.98, "bonded": "Mo to 2 Si; Cl to 1 Si (×3)"}}, "at_the_top": {"bonds_to_the_slab_Å": {"Mo1–Si(l)": [2.33, 2.9], "Cl2–Si(l)": [2.3], "Cl4–Si(l)": [2.18], "Cl5–Si(l)": [2.28], "Cl6–Si(l)": [2.14]}, "own_bonds_Å": {"Mo1–Cl2": 2.4, "Mo1–Cl3": 2.32, "Mo1–Cl4": 2.72, "Mo1–Cl5": 2.47, "Mo1–Cl6": 2.58}, "bader_charge_e": -1.91, "bader_charges_e": {"Mo1": 1.17, "Cl2": -0.61, "Cl3": -0.51, "Cl4": -0.66, "Cl5": -0.63, "Cl6": -0.68}, "work_function_eV": {"the_layer_alone": 5.19, "with_it": 5.48}, "moment_of_the_cell_μB": 1.86, "wavenumbers_cm-1": "14i 46 54 61 67 87 98 111 141 156 168 183 200 268 270 282 299 372", "structure_Å": "Mo1 0.00 0.00 4.04; Cl2 2.39 0.20 3.97; Cl3 -0.31 -0.58 6.26; Cl4 0.55 -2.67 3.92; Cl5 -0.58 2.40 4.10; Cl6 -2.51 -0.55 3.87; Si(l) -0.01 -0.52 1.77; Si(l) -0.47 1.88 1.88; Si(l) 2.97 -0.51 1.86; Si(l) 0.97 -3.17 1.84; Si(l) -2.74 -0.60 1.73"}}, "notes": ["The clean face's top is no saddle.", "Where a top lies below the reactants or the products, the barrier is only the rise to the higher of those."], "doubts": ["Some of these results are doubtful; see the notes after them."], "notes_on_the_results": {"doubts": ["In rev-vdW-DF2 1 of 5 starts of MoCl5* didn't stay as they were. The lowest of those became MoCl4* + Cl*, 0.31 eV below the given state, which may be short-lived.", "On PET-MAD 31 of 112 starts of MoCl5* broke up, so it may split as it lands. Its state is only the lowest that stayed whole.", "In rev-vdW-DF2 2 of 4 starts of MoCl5* on the clean face didn't stay as they were. The lowest of those became MoCl* + 4 Cl*, 1.61 eV below the given state, which may be short-lived.", "On PET-MAD 62 of 64 starts of MoCl5* on the clean face broke up, so it may split as it lands. Its state is only the lowest that stayed whole.", "In rev-vdW-DF2 4 of 5 starts of MoCl4* on the clean face didn't stay as they were. The lowest of those became MoCl2* + 2 Cl*, 0.98 eV below the given state, which may be short-lived.", "On PET-MAD 63 of 64 starts of MoCl4* on the clean face broke up, so it may split as it lands. Its state is only the lowest that stayed whole.", "Another path has a saddle in rev-vdW-DF2, at +0.14 eV from this top."]}, "run_times": ["a search for a fragment's layers with the learned potential PET-MAD (89 atoms): 1,412 s on 16 vCPUs (AMD EPYC).", "anneals by molecular dynamics, and relaxations with a learned potential, and not DFT (76 atoms): 113 s on one shared H100.", "relaxations with a learned potential, and not DFT (76 atoms): 1 s on one shared H100.", "rev-vdW-DF2 relaxation of a slab in our DFT code, 5 runs (76 atoms): 47 to 84 s each on 16 vCPUs (AMD EPYC, Intel Xeon).", "rev-vdW-DF2 single point on a slab in our DFT code, with a search for lower electronic states, 4 runs (76 to 82 atoms): 39 to 786 s each on 16 vCPUs (AMD EPYC).", "a search for a fragment's poses with the learned potential PET-MAD (82 atoms): 819 s on 16 vCPUs (Intel Xeon).", "a search for a step's saddles with the learned potential PET-MAD (82 atoms): 997 s on 16 vCPUs (AMD EPYC).", "rev-vdW-DF2 search for a saddle and its ends in our DFT code, with the learned potential PET-MAD choosing the steps, 2 runs (82 atoms): 1,737 to 5,384 s each on 16 vCPUs (Intel Xeon).", "r²SCAN+rVV10 single point on a slab in our DFT code, with a search for lower electronic states, 2 runs (76 to 82 atoms): 149 to 704 s each on 16 vCPUs (AMD EPYC, Intel Xeon).", "optB88-vdW single point on a slab in our DFT code, with a search for lower electronic states, 2 runs (76 to 82 atoms): 47 to 473 s each on 16 vCPUs (AMD EPYC, Intel Xeon).", "RPBE single point on a slab in our DFT code, with a search for lower electronic states, 2 runs (76 to 82 atoms): 33 to 309 s each on 16 vCPUs (AMD EPYC).", "rev-vdW-DF2 relaxation of a held top in our DFT code, with the learned potential PET-MAD choosing the steps (82 atoms): 498 s on 16 vCPUs (Intel Xeon).", "rev-vdW-DF2 force constants of an adsorbate by finite differences in our DFT code (82 atoms): 2,414 s on 16 vCPUs (Intel Xeon)."]}